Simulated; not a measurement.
{"formula": "CoCd4Po5", "space_group": "I-4", "property": "magnetic ordering temperature, exchange couplings and magnons", "method": {"name": "r²SCAN linear response, with a classical Monte Carlo", "program": "The DFT code and UppASD 6.0.2"}, "notes": ["The spins are turned slightly, with all the electrons free to relax, and the energy is mapped on E = −Σ J e·e over pairs of unit vectors, so a positive J favours parallel spins.", "The magnons are from linear spin-wave theory without anisotropy.", "The Curie–Weiss temperature is much rougher than an ordering temperature, and can have the wrong sign where couplings compete.", "A coupling's neighbours are the number of such pairs that an atom of its first site has, on average.", "With the same couplings, quantum spins S would have mean-field and Curie–Weiss temperatures (S + 1)/S times as large as these classical ones.", "The values leave out spin–orbit coupling.", "The remaining notes are on the crystal's structure and ground state.", "Nearly all the compounds of Po from which the hull is built are copies of like elements' compounds, so a missing competing phase is likelier than usual.", "r²SCAN puts the magnetic metals Cr, Fe and Co too low in energy beside many of their compounds, so one that has been made can seem unstable, most of all where that element is among its competing phases.", "Without spin–orbit coupling, the gap in r²SCAN+rVV10 of a compound of Pb, Bi or Po can be far wider than the real one, as it is in PbTe and Bi₂Te₃.", "With spin–orbit coupling a gap in r²SCAN+rVV10 is usually too narrow, so it needn't be nearer the real one than the gap without.", "r²SCAN+rVV10 can choose the wrong magnetic order, or give one to a crystal that really has none."], "caution": "Some of these results are doubtful; see the notes after them.", "values": {"neel_temperature_K": 55, "mean_field_temperature_K": 71, "curie_weiss_temperature_K": -76, "model_keeps_the_order": true, "magnon_bandwidth_meV": 13, "fastest_magnon_speed_km_per_s": 9.7, "slowest_magnon_speed_km_per_s": 7.1, "mean_spins_with_what_they_induce_μB": {"Co": 2.92}, "chief_couplings": [{"pair": "Co–Co", "distance_Å": 6.59, "neighbours": 2, "spins": "parallel", "J_meV": 0.21}, {"pair": "Co–Co", "distance_Å": 8.06, "neighbours": 8, "spins": "opposed", "J_meV": -2.43}, {"pair": "Co–Co", "distance_Å": 12.33, "neighbours": 16, "spins": "half opposed", "J_meV": -0.69}]}, "structure": {"cell": {"a": 10.409, "c": 6.594}, "sites": [["Co", "2a", 0, 0, 0], ["Cd", "8g", 0.1003, 0.2944, 0.5005], ["Po", "2c", 0, 0.5, 0.25], ["Po", "8g", 0.0929, 0.8111, 0.7702]], "relaxed_in": "r²SCAN+rVV10", "starting_structure": "a calculated one, made by putting other elements into a structure from the Materials Project or the Crystallography Open Database, with its cell estimated from like compounds, by learned potentials and a fit to DFT's volumes"}, "ground_state": {"method": "r²SCAN+rVV10", "program": "dft", "energy_above_hull_meV_per_atom": 81, "magnetic_order": "antiferromagnetic"}, "notes_on_the_results": {"notes": ["In this calculation it is an insulator, with a gap of 0.52 eV. That is judged on a k-mesh, between whose points so narrow a gap may close.", "All of one atom's couplings add up to: Co +18.4 meV. In such a sum each counts as positive where it favours this order. The model fades them out between 7 and 14 Å, and each sum is of the faded ones, though the chief couplings are given whole. In the model, parallel spins lie 19 meV per spin above this order, with the structure held.", "In the model this order is stable against every small turn, so no spiral, canting or other order lies lower.", "The response is on a k-mesh of 54 points, with a smearing of 0.05 eV."]}, "run_times": {"this_property": ["r²SCAN single point (20 atoms, 24 k-points, spin-polarised, light settings): 3.2 min on 4 vCPUs (Intel Xeon).", "r²SCAN single point with exchange couplings (20 atoms, 54 k-points, spin-polarised): 3.7 min on 16 vCPUs (Intel Xeon).", "UppASD, classical Heisenberg Monte Carlo temperature scan with the model's ground state and spin waves (2 spins and 32 couplings per cell, supercells of some thousands of spins): 78 s on 2 vCPUs (AMD EPYC).", "Together these used 74 vCPU-minutes."]}}